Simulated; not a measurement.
{"step": "AlF2I* → AlFI* + F*", "face": "CoAl(110)", "about": "Part of a network of reactions for the thermal atomic layer deposition of CoAl on itself. The slab was cut from the crystal at rev-vdW-DF2's lattice (a = 2.839 Å), and is 6.2 Å thick, with its lowest 50% of atoms held and Al and Co outermost. It's the face that NiAl and RhAl have lowest in rev-vdW-DF2, and its surface energy is 5% above that of CoAl's own lowest, (210), at the middle of the film's range of chemical potentials. In rev-vdW-DF2's tests of this slab with Cl, CO and an adatom, a finer k-mesh than the energies' moved an energy of adsorption by up to 0.02 eV (0.8%), a wider cell (where the site was the same) by 0.006 eV (0.3%), and more held layers by 0.04 eV (1.9%), where the percentages are of those energies' mean size. The clean slab has no moment in rev-vdW-DF2, but r²SCAN+rVV10 has a magnetic state that is 41 meV an atom lower, which isn't used.", "method": "Plane-wave PAW DFT in our DFT code. rev-vdW-DF2 made the structures and vibrations, from starts that learned potentials proposed, and r²SCAN+rVV10, optB88-vdW and RPBE are single points on those structures. optB88-vdW is close kin to rev-vdW-DF2, so their agreement shows little, and RPBE has no dispersion, so it binds large fragments too weakly. A star marks what is adsorbed. Each fragment is alone in its cell on a clean face, where a film that grows is crowded and rough. Energies are electronic, with no zero-point energy unless they say so. The slab is Al32Co32, with its lowest 32 atoms held, in a cell of 0.91 nm² by 22.5 Å, with a dipole correction. Its k-mesh is 2×2 shifted for structures and 3×3 shifted for energies, which are extrapolated from a Gaussian smearing of 0.2 eV. Each energy had a search for lower electronic states. rev-vdW-DF2's also tested for a magnet, and the other methods have spin only where it found one. Wavenumbers are with the slab held still, so by the reduced mass the stretch of a bond to one of its atoms is too low, by up to about half where that atom is much the lighter. Reactants and products are each at their lowest found, and apart, from runs that aren't among those timed here. Free molecules and solids were relaxed in rev-vdW-DF2 too, in cells and meshes of their own, and each method has one cutoff for them and the slab. Atoms count as bonded within 1.22 times the sum of their covalent radii plus 0.1 Å, and hollows of different stacking aren't told apart.", "search": "The learned potential PET-MAD began 18 scans and 40 guesses with the bonds half made, and refined the lowest, which it also tried at 24 other places. Another learned potential climbed from 32 copies of the lowest tops. DFT tried 3 of the lowest paths, and a lower one may exist. Moves between sites and conformers are taken to be faster than the step. One calculator jumped between all these structures, which is the likely cause of any warning on its trajectory's energy.", "known_errors": ["Against 15 barriers of small molecules on Ru, Rh, Ir and NiAl, derived from measurements (three are those of functionals that match molecular beams, one of them RPBE), the mean absolute error was 0.41 eV (46% of the mean size) in rev-vdW-DF2, 0.50 (55%) in r²SCAN+rVV10, 0.35 (39%) in optB88-vdW and 0.16 (18%) in RPBE. On average rev-vdW-DF2 put the 7 from the gas 0.56 eV (77%) too low, the 5 splittings on the surface 0.29 eV (31%) too low and the 3 recombinations 0.28 eV (22%) too high. In rev-vdW-DF2, 29 differences between them of over 0.2 eV (0.87 on average) were 58% off, and 86% had the right sign. So rev-vdW-DF2 missed our pass mark (0.2 eV and 25%, with differences under 50% off and 85% right in sign). RPBE met it. Trends between faces are barely tested. No measured case had a halogen, a precursor or a large ligand, or was on Mo or a silicide.", "In all 26 whole reactions that were checked against tabulated enthalpies (of metal halides, carbonyls and RuO₄), all four methods put the way from the gaseous precursor to the film too far uphill, by a mean 1.6 to 1.9 eV a molecule (47% to 57% of the mean size). Their spread doesn't show this error, and how it's shared among the steps is unknown.", "A random 162 steps were searched again on PET-MAD alone, about three times as hard and from another seed. In rev-vdW-DF2 its top was over 0.1 eV lower (about 14% of a typical barrier) in 24, and that much higher in 11. Only 10 of the lower ones were converged saddles that lead to the products, and those were at most 0.5 eV lower.", "As a test of the program alone, VASP made r²SCAN+rVV10 single points on the same structures for 1099 steps of smaller fragments without spin. Its barriers differed from our DFT code's by a mean 0.004 eV (0.6% of their mean size), and by at most 0.03."], "outcome": "The top is a saddle that was converged on DFT's forces, with a negative curvature along its mode. DFT relaxations from its two sides gave the structures before and after it. Those could stop at 0.05 eV/Å, so either may be a shelf and no true minimum.", "top_above_the_reactants_eV": {"r²SCAN+rVV10": 0.52, "optB88-vdW": 0.64, "RPBE": 0.65}, "top_above_the_free_molecule_eV": {"r²SCAN+rVV10": -1.56, "optB88-vdW": -1.34, "RPBE": -0.47, "signs": "agree"}, "reaction_energy_eV": {"rev-vdW-DF2": -0.37, "r²SCAN+rVV10": -0.61, "optB88-vdW": -0.19, "RPBE": -0.12, "range": "0.49 eV, 152% of their mean size (0.42 eV without RPBE)", "signs": "agree"}, "rates": {"about": "By transition-state theory, at kT/h over the highest in free energy of the top and the two sides, with no tunnelling, diffusion or count of equivalent paths. Where two fragments meet, a constant is per site, and is to be multiplied by both coverages. The adsorbate's atoms vibrate harmonically on a rigid slab, with imaginary modes and those under 50 cm⁻¹ raised to that, which understates the entropy of what is loosely bound.", "°C": [200, 300, 400], "forward": {"rev-vdW-DF2_zero_point_change_to_the_top_eV": -0.02, "rev-vdW-DF2_prefactor_over_the_top_at_300_°C_per_s": "8.6e+12", "log10_rate_constant_per_s": {"rev-vdW-DF2": [6.5, 7.7, 8.5], "r²SCAN+rVV10": [7.6, 8.5, 9.2], "optB88-vdW": [6.3, 7.5, 8.3], "RPBE": [6.2, 7.4, 8.2], "range": [1.4, 1.1, 1.0], "range_without_RPBE": [1.3, 1.0, 0.9]}}, "backward": {"rev-vdW-DF2_zero_point_change_to_the_top_eV": 0.0, "rev-vdW-DF2_prefactor_over_the_top_at_300_°C_per_s": "1.6e+12", "log10_rate_constant_per_s": {"rev-vdW-DF2": [1.6, 3.5, 4.8], "r²SCAN+rVV10": [0.2, 2.3, 3.7], "optB88-vdW": [3.3, 4.9, 5.9], "RPBE": [4.0, 5.4, 6.4], "range": [3.8, 3.1, 2.7], "range_without_RPBE": [3.1, 2.6, 2.2]}}, "from_the_gas": {"about": "Of an ideal gas that is trapped at every collision, and then either leaves or takes this step, on 15 sites a nm².", "collisions_per_site_and_s_at_10_Pa": [5800.0, 5300.0, 4900.0], "log10_chance_per_collision": {"rev-vdW-DF2": [0.0, 0.0, 0.0], "r²SCAN+rVV10": [0.0, 0.0, 0.0], "optB88-vdW": [0.0, 0.0, 0.0], "RPBE": [-0.5, -1.0, -1.4], "range": [0.5, 1.0, 1.4], "range_without_RPBE": [0.0, 0.0, 0.0]}}}, "in_rev-vdW-DF2": {"apart": {"AlF2I*": "Al to 2 Al and 1 Co; F to 1 Al (×2)", "AlFI*": "Al to 2 Al and 2 Co; I to 2 Al and 2 Co", "F*": "F to 1 Al and 1 Co"}, "along_the_path": {"before": {"eV_against_the_top_on_the_structures_mesh": -0.63, "parting_Al1–F2_Å": 1.81, "bonded": "Al to 2 Al and 1 Co; F to 1 Al (×2)"}, "top": {"eV_against_the_top_on_the_structures_mesh": 0.0, "parting_Al1–F2_Å": 2.63, "bonded": "Al to 2 Al and 1 Co; F to 1 Al (×2)"}, "after": {"eV_against_the_top_on_the_structures_mesh": -0.2, "parting_Al1–F2_Å": 3.91, "bonded": "Al to 2 Al and 2 Co; F to 1 Al and 1 Co; F to 1 Al"}}, "at_the_top": {"bonds_to_the_slab_Å": {"Al1–Co(s)": [2.26], "Al1–Al(s)": [2.77, 2.99], "F2–Al(s)": [1.78], "F3–Al(s)": [1.98]}, "own_bonds_Å": {"Al1–F3": 1.79, "Al1–I4": 2.48}, "bader_charge_e": -0.54, "bader_charges_e": {"Al1": 1.98, "F2": -0.88, "F3": -0.94, "I4": -0.7}, "work_function_eV": {"clean": 5.0, "with_it": 5.4}, "d_band_centre_of_the_bonded_atoms_when_clean_eV": -0.72, "largest_move_of_a_slab_atom_Å": 0.1, "wavenumbers_cm-1": "136i 15 25 87 97 121 170 212 253 438 457 546", "structure_Å": "Al1 0.00 0.00 1.98; F2 1.10 -2.35 1.57; F3 1.78 0.19 2.03; I4 -1.01 -0.01 4.24; Al(s) 2.01 0.07 0.06; Al(s) 0.23 -2.26 0.03; Co(s) -0.53 0.05 -0.22"}}, "notes": ["No barrier was sought between the gas and its adsorbed state."], "doubts": ["Some of these results are doubtful; see the notes after them."], "notes_on_the_results": {"doubts": ["AlF2I* has a pose 1.02 eV lower in rev-vdW-DF2 that counts as broken, though its Al–I distance is only 3.45 Å, so its energy depends on where a bond is taken to end.", "AlFI* is 0.50 eV higher in rev-vdW-DF2 in the lowest pose found with no bond past the usual limit."]}, "run_times": ["a search for a fragment's poses with the learned potential PET-MAD (68 atoms): 321 s on 16 vCPUs (AMD EPYC).", "a search for a step's saddles with the learned potential PET-MAD (68 atoms): 1,019 s on 16 vCPUs (AMD EPYC).", "rev-vdW-DF2 search for a saddle and its ends in our DFT code, with the learned potential PET-MAD choosing the steps, 2 runs (68 atoms): 399 to 885 s each on 16 vCPUs (AMD EPYC, Intel Xeon).", "rev-vdW-DF2 relaxation of a slab in our DFT code (64 atoms): 17 s on 16 vCPUs (AMD EPYC).", "rev-vdW-DF2 single point on a slab in our DFT code, with a search for lower electronic states, 3 runs (64 to 68 atoms): 11 to 469 s each on 16 vCPUs (AMD EPYC, Intel Xeon).", "r²SCAN+rVV10 single point on a slab in our DFT code, with a search for lower electronic states, 2 runs (64 to 68 atoms): 62 to 285 s each on 16 vCPUs (AMD EPYC, Intel Xeon).", "optB88-vdW single point on a slab in our DFT code, with a search for lower electronic states, 2 runs (64 to 68 atoms): 23 to 43 s each on 16 vCPUs (AMD EPYC, Intel Xeon).", "RPBE single point on a slab in our DFT code, with a search for lower electronic states, 2 runs (64 to 68 atoms): 15 to 64 s each on 16 vCPUs (AMD EPYC, Intel Xeon).", "searches for saddles and their ends with a learned potential, and not DFT (68 atoms): 25 s on one shared H100.", "rev-vdW-DF2 force constants of an adsorbate by finite differences in our DFT code (68 atoms): 255 s on 16 vCPUs (AMD EPYC)."]}